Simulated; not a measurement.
{"series": "XPS lines: one dangling bond's passivants (at H146, a dangling bond on N, backed by two Si) in a stack of Si₄O₅N₂ on Si(001), by the passivant", "what_changes": "the passivant. The atom with the hole differs too, as each member says", "about": "These values are gathered from the members' own records, and the series may have further members that aren't given here. A pair of members is compared in the methods that have both. The methods disagree on it if two put it in opposite orders, each by more than any stated margin, and it's otherwise too close to tell if one is within that margin. Signs are counted likewise. A percentage is null where the mean size is within the margin. Agreement between methods doesn't show that they're right.", "quantities": [{"quantity": "the change that the defect makes in an atom's N 1s binding energy, in eV, with the defect in charge 0", "methods_and_checks": ["XPS binding energies by ΔSCF in VASP 6.6.1, with plane waves to 420 eV and PAW potentials, in the screened hybrid HSE06, the meta-GGA r²SCAN and the GGA PBEsol, each self-consistent. A binding energy is the total energy with one core electron taken from one atom, less the ground state's, with the atoms held. The valence electrons relax about the hole. The hole is spherical and has no spin, and the other core electrons are frozen, so there are no multiplets, spin–orbit splittings, satellites or widths. The structures were relaxed beforehand in our DFT code's HSE06. The runs have the one k-point (¼, ¼, ¼). The electron leaves the cell, and the hole's periodic images are removed by this study's own solution of Komsa and Pasquarello's model, with the layers' calculated optical permittivities. That leaves a lone hole at its nearest interface, with the thick layer on each side going on for ever, and with any layer of under 8.5 Å between them as it is. No layer has free carriers. The defect has the lowest form that a search found near its site, from starts that were built by rule or proposed by learned potentials. It's named as it was built, and its bonds show what it became. Only a few of the added and near atoms have a hole. Most near ones were picked for a bond to an added atom or for the largest change of their potential in our DFT code, so they aren't typical. Each charge has the spin that a search for lower electronic states found in our DFT code, and keeps it with the hole. Of the charges that stayed at the defect, those given are up to three that HSE06 has lowest as the Fermi level crosses the gap of Si, with the one at its top, and the neutral one of a bare O vacancy. None under −4 was tried, and those over +4 only for some impurities and added protons. The defect's own images are removed by that model too, with static permittivities, and its cell is lined up with the clean stack at the far atoms. Each binding energy is calculated as a difference from the same line in a gas, and put on an absolute scale by the measured N 1s at 405.56 eV in NH₃ (as given in Huang, J. Chem. Theory Comput., 20, 7990, 2024). A shift uses no measured value. The valence edge of Si is its bulk's, at the layer's middle in the clean stack, in each functional's own bands, and a crystal's includes spin–orbit coupling. Its distance from this cell's last filled level is our DFT code's, with r²SCAN's for PBEsol. A measurement from the Fermi level is higher by that level's height over the edge. Against measurements, this study's HSE06 values (r²SCAN's at metals) were off on average by 0.32 eV (28.4%) in 55 shifts of atoms at interfaces or defects (with the right sign in 50 of the 51 of 0.3 eV or more), 0.33 eV (12.1%) in 16 shifts between layers (with the right sign in 16 of the 16 of 0.3 eV or more) and 0.42 eV (42% of a typical shift of 1 eV) in 38 lines counted from another element's or from a metal's Fermi level. Our marks are 25% with nine right signs in ten for each of the first two groups, and 0.5 eV for the third. By those, the first misses. Without GeO₂'s values, whose miss led us to change Ge's PAW file, the first group was 0.29 eV (26.6%) off, and the first misses. 49 more measured values have no calculated one. A measured peak's assignment to a bonding is itself often inferred, and some were measured on another shell, as Ga's and Ge's 3d. As a test of the frozen core, HSE06's shifts between gas molecules were set against all-electron ΔSCF in PySCF: N 1s was, on average over 5 shifts, 0.07 eV (2%) off. Each value is one atom's, in one small model, and atoms of one bonding differ by a few tenths of an eV in a glass. The core is frozen but for the hole."], "members": [{"member": "a dangling bond on N, backed by two Si, with F (built at H146), 3.7 Å into the amorphous Si₄O₅N₂ from interface 2: N124, 3.4 Å from the defect's centre, with bonds to three Si", "HSE06": 0.26, "r²SCAN": 0.26, "PBEsol": 0.25}, {"member": "a dangling bond on N, backed by two Si, with S in place of the N (built at H146 and N145), 4.0 Å into the amorphous Si₄O₅N₂ from interface 2: N124, 3.3 Å from the defect's centre, with bonds to three Si", "HSE06": 0.13, "r²SCAN": 0.13, "PBEsol": 0.12}], "agreement": {"margin": 0.1, "all methods": {"on_each_member's_sign": {"agree": 2, "disagree": 0}, "on_each_pair's_order": {"agree": 1, "disagree": 0}}, "r²SCAN against HSE06": {"on_each_member's_sign": {"agree": 2, "disagree": 0}, "on_each_pair's_order": {"agree": 1, "disagree": 0}, "mean_difference": 0.0, "mean_absolute_difference_as_percent_of_the_mean_size": 0.0, "mean_absolute_difference_in_changes_between_members_as_percent_of_their_mean_size": 0.0}, "PBEsol against HSE06": {"on_each_member's_sign": {"agree": 2, "disagree": 0}, "on_each_pair's_order": {"agree": 1, "disagree": 0}, "mean_difference": -0.01, "mean_absolute_difference_as_percent_of_the_mean_size": 5.1, "mean_absolute_difference_in_changes_between_members_as_percent_of_their_mean_size": 0.0}}}, {"quantity": "the change that the defect makes in an atom's Si 2p binding energy, in eV, with the defect in charge 0", "methods_and_checks": ["XPS binding energies by ΔSCF in VASP 6.6.1, with plane waves to 420 eV and PAW potentials, in the screened hybrid HSE06, the meta-GGA r²SCAN and the GGA PBEsol, each self-consistent. A binding energy is the total energy with one core electron taken from one atom, less the ground state's, with the atoms held. The valence electrons relax about the hole. The hole is spherical and has no spin, and the other core electrons are frozen, so there are no multiplets, spin–orbit splittings, satellites or widths. The structures were relaxed beforehand in our DFT code's HSE06. The runs have the one k-point (¼, ¼, ¼). The electron leaves the cell, and the hole's periodic images are removed by this study's own solution of Komsa and Pasquarello's model, with the layers' calculated optical permittivities. That leaves a lone hole at its nearest interface, with the thick layer on each side going on for ever, and with any layer of under 8.5 Å between them as it is. No layer has free carriers. The defect has the lowest form that a search found near its site, from starts that were built by rule or proposed by learned potentials. It's named as it was built, and its bonds show what it became. Only a few of the added and near atoms have a hole. Most near ones were picked for a bond to an added atom or for the largest change of their potential in our DFT code, so they aren't typical. Each charge has the spin that a search for lower electronic states found in our DFT code, and keeps it with the hole. Of the charges that stayed at the defect, those given are up to three that HSE06 has lowest as the Fermi level crosses the gap of Si, with the one at its top, and the neutral one of a bare O vacancy. None under −4 was tried, and those over +4 only for some impurities and added protons. The defect's own images are removed by that model too, with static permittivities, and its cell is lined up with the clean stack at the far atoms. Each binding energy is calculated as a difference from the same line in a gas, and put on an absolute scale by the measured Si 2p at 107.3 eV in SiH₄ (as given in Ozaki, arXiv:1607.05544, 2016). A shift uses no measured value. The valence edge of Si is its bulk's, at the layer's middle in the clean stack, in each functional's own bands, and a crystal's includes spin–orbit coupling. Its distance from this cell's last filled level is our DFT code's, with r²SCAN's for PBEsol. A measurement from the Fermi level is higher by that level's height over the edge. Against measurements, this study's HSE06 values (r²SCAN's at metals) were off on average by 0.32 eV (28.4%) in 55 shifts of atoms at interfaces or defects (with the right sign in 50 of the 51 of 0.3 eV or more), 0.33 eV (12.1%) in 16 shifts between layers (with the right sign in 16 of the 16 of 0.3 eV or more) and 0.42 eV (42% of a typical shift of 1 eV) in 38 lines counted from another element's or from a metal's Fermi level. Our marks are 25% with nine right signs in ten for each of the first two groups, and 0.5 eV for the third. By those, the first misses. Without GeO₂'s values, whose miss led us to change Ge's PAW file, the first group was 0.29 eV (26.6%) off, and the first misses. 49 more measured values have no calculated one. A measured peak's assignment to a bonding is itself often inferred, and some were measured on another shell, as Ga's and Ge's 3d. Of the shifts in the first two groups, Si's 36 were 0.20 eV (10.8%) off. As a test of the frozen core, HSE06's shifts between gas molecules were set against all-electron ΔSCF in PySCF: Si 2p was, on average over 5 shifts, 0.26 eV (12%) too large. Each value is one atom's, in one small model, and atoms of one bonding differ by a few tenths of an eV in a glass. The core is frozen but for the hole."], "members": [{"member": "a dangling bond on N, backed by two Si, with O in place of the N (built at H146 and N145), 3.6 Å into the amorphous Si₄O₅N₂ from interface 2: Si151, bonded to the added O, with bonds to two N and two O", "HSE06": 0.37, "r²SCAN": 0.37, "PBEsol": 0.34}, {"member": "a dangling bond on N, backed by two Si, with O in place of the N (built at H146 and N145), 3.6 Å into the amorphous Si₄O₅N₂ from interface 2: Si153, bonded to the added O, with bonds to three O and one N", "HSE06": 0.4, "r²SCAN": 0.4, "PBEsol": 0.37}, {"member": "a dangling bond on N, backed by two Si, with S in place of the N (built at H146 and N145), 4.0 Å into the amorphous Si₄O₅N₂ from interface 2: Si151, bonded to the added S, with bonds to two N, one O and one S", "HSE06": 0.05, "r²SCAN": 0.03, "PBEsol": 0.02}, {"member": "a dangling bond on N, backed by two Si, with S in place of the N (built at H146 and N145), 4.0 Å into the amorphous Si₄O₅N₂ from interface 2: Si153, bonded to the added S, with bonds to two O, one N and one S", "HSE06": 0.03, "r²SCAN": 0.02, "PBEsol": 0.02}], "agreement": {"margin": 0.1, "all methods": {"on_each_member's_sign": {"agree": 2, "disagree": 0, "too_close_to_tell": 2}, "on_each_pair's_order": {"agree": 4, "disagree": 0, "too_close_to_tell": 2}}, "r²SCAN against HSE06": {"on_each_member's_sign": {"agree": 2, "disagree": 0, "too_close_to_tell": 2}, "on_each_pair's_order": {"agree": 4, "disagree": 0, "too_close_to_tell": 2}, "mean_difference": -0.0075, "mean_absolute_difference_as_percent_of_the_mean_size": 3.5, "mean_absolute_difference_in_changes_between_members_as_percent_of_their_mean_size": 4.9}, "PBEsol against HSE06": {"on_each_member's_sign": {"agree": 2, "disagree": 0, "too_close_to_tell": 2}, "on_each_pair's_order": {"agree": 4, "disagree": 0, "too_close_to_tell": 2}, "mean_difference": -0.025, "mean_absolute_difference_as_percent_of_the_mean_size": 11.8, "mean_absolute_difference_in_changes_between_members_as_percent_of_their_mean_size": 4.2}}}]}